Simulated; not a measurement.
{"formula": "Ni5Ga3Sn2", "space_group": "Cmcm", "property": "Mössbauer parameters", "of": {"nucleus": "119Sn"}, "method": {"name": "r²SCAN", "program": "dft", "known_error": "In our tests its isomer shifts missed 27 measured ones by 0.12 mm/s on average, and its splittings were typically a quarter off, and too large for tin(II)."}, "notes": ["The parameters are for atoms at rest. Velocities are for the γ ray of 23.87 keV. The splitting has the sign of eQVzz, for the excited level's tabulated quadrupole moment Q of −132 mb (Stone, IAEA, INDC(NDS)-0833, 2021). A site's number counts its element's sites in the structure's order.", "The isomer shift is against CaSnO₃ or SnO₂, from the density at the nucleus by a straight line that is fitted to the measured shifts of 27 sites. How well it ranks similar crystals hasn't been tested.", "Spin–orbit coupling is left out, which can move the gradients at and beside Sn. In our tests it moved some heavy elements' by next to nothing, and Bi's in Bi₂Se₃ by over half."], "values": {"sites": {"Sn1": {"isomer_shift_mm_per_s": 1.62, "quadrupole_splitting_mm_per_s": 1.5, "Vzz_1e21_V_per_m2": -17.7, "asymmetry": 0.36, "Vzz_axis": "along a"}, "Sn2": {"isomer_shift_mm_per_s": 1.51, "quadrupole_splitting_mm_per_s": 1.29, "Vzz_1e21_V_per_m2": -15.3, "asymmetry": 0.3, "Vzz_axis": "along a"}}, "mean_isomer_shift_mm_per_s": 1.57}, "structure": {"cell": {"a": 4.077, "b": 12.188, "c": 11.346}, "sites": [["Ni", "4c", 0, 0.3377, 0.25], ["Ni", "8f", 0, 0.1585, 0.1224], ["Ni", "8f", 0, 0.4813, 0.6196], ["Ga", "4a", 0, 0, 0], ["Ga", "8f", 0, 0.3313, 0.0249], ["Sn", "4c", 0, 0.7064, 0.25], ["Sn", "4c", 0, 0.9662, 0.25]], "relaxed_in": "r²SCAN", "starting_structure": "a calculated one from the Materials Project"}, "ground_state": {"method": "r²SCAN", "program": "dft", "energy_above_hull_meV_per_atom": 25, "magnetic_order": "none"}, "notes_on_the_results": {"notes": ["By Löwdin's projections, Sn1's valence shell holds 1.42 s and 2.84 p electrons, of which the p orbital along the axis of Vzz holds 1.09 electrons, and the two across it 0.88 each on average; Sn2's valence shell holds 1.36 s and 2.90 p electrons, of which the p orbital along the axis of Vzz holds 1.10 electrons, and the two across it 0.90 each on average. These counts move charge from anions to cations, so they compare only between sites with like neighbours, and to about 0.03 electron. In our tests such counts followed large changes of a gradient, but not always those of about 10%. In a few test crystals an s electron was worth about +3.6 mm/s of shift, and a p electron −0.4."]}, "run_times": {"this_property": ["r²SCAN single point with electric field gradients, 2 runs (20 atoms): 28 s (288 k-points) and 64 s (800 k-points) on 16 vCPUs (AMD EPYC).", "r²SCAN single point (20 atoms, 288 k-points): 37 s on 16 vCPUs (AMD EPYC).", "Together these used 34 vCPU-minutes."]}}